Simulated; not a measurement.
{"formula": "FrNiI3", "space_group": "P6_3/mmc", "property": "Bader charges", "method": {"name": "r²SCAN+U+rVV10 (U = 2.4 eV on Ni), with Bader's analysis of the density", "program": "our DFT code", "known_error": "In our tests on over 100 crystals, our DFT code's and VASP's mean charges of an element differed by 0.01 e in the median, and by about 0.3 e at most, in perchlorates, where our DFT code's match a calculation with all the electrons."}, "notes": ["A Bader charge is not an oxidation state: in a salt it's usually smaller, and in an alloy it also counts how the atoms share the space.", "Our own script averages the atoms' charges, and gives any maximum of the density on a bond between two like atoms of a non-metal or metalloid to those atoms.", "The values leave out spin–orbit coupling.", "The remaining notes are on the crystal's structure and ground state.", "Nearly all the compounds of Fr from which the hull is built are copies of like elements' compounds, so a missing competing phase is likelier than usual.", "In our tests on five chlorides and bromides, the gap in r²SCAN with a U was up to 1.5 eV too narrow.", "With spin–orbit coupling a gap in r²SCAN+U+rVV10 is usually too narrow, so it needn't be nearer the real one than the gap without.", "r²SCAN+U+rVV10 can choose the wrong magnetic order, or give one to a crystal that really has none."], "caution": "The crystal's structure or ground state is in some doubt; see the notes after the results.", "structure": {"cell": {"a": 8.059, "c": 6.717}, "sites": [["Fr", "2c", "1/3", "2/3", 0.25], ["Ni", "2a", 0, 0, 0], ["I", "6h", 0.8413, 0.6826, 0.25]], "relaxed_in": "r²SCAN+U+rVV10 (U = 2.4 eV on Ni)", "starting_structure": "a guess, made by putting other elements into another crystal's structure, with its cell estimated from like compounds, by learned potentials and a fit to DFT's volumes"}, "values": {"mean_charges_e": {"Fr": 0.84, "Ni": 0.82, "I": -0.55}, "mean_basin_volumes_Å3": {"Fr": 43.4, "Ni": 12.5, "I": 44.3}}, "ground_state": {"method": "r²SCAN+U+rVV10", "program": "our DFT code", "energy_above_hull_meV_per_atom": 0, "magnetic_order": "antiferromagnetic"}, "notes_on_the_results": {"notes": ["The remaining notes are on the crystal's structure and ground state.", "The ground state's band edges weren't searched for again with spin–orbit coupling, so its gap with that may be too wide."]}, "run_times": {"this_property": ["Our DFT code, r²SCAN+U+rVV10 single point with Bader charges (20 atoms, 108 k-points, spin-polarised): 3.4 min on 16 vCPUs (Intel Xeon)."]}}